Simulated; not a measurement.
{"formula": "C12H16BN6NaS3", "space_group": "P-1", "property": "Bader charges", "method": {"name": "r²SCAN+rVV10, with Bader's analysis of the density", "program": "our DFT code", "known_error": "In our tests on over 100 crystals, our DFT code's and VASP's mean charges of an element differed by 0.01 e in the median, and by about 0.3 e at most, in perchlorates, where our DFT code's match a calculation with all the electrons."}, "notes": ["Sites are numbered by element in the order of the structure's list, and are given only where an element's atoms differ by 0.05 e or more.", "A Bader charge is not an oxidation state: in a salt it's usually smaller, and in an alloy it also counts how the atoms share the space.", "Our own script averages the atoms' charges, and gives any maximum of the density on a bond between two like atoms of a non-metal or metalloid to those atoms.", "The remaining notes are on the crystal's structure and ground state.", "The gap in r²SCAN+rVV10 is typically 20 to 30% too narrow, by our tests."], "values": {"mean_charges_e": {"Na": 0.88, "B": 2.19, "C": 0.44, "N": -1.41, "H": 0.04, "S": -0.18}, "charges_of_unlike_sites_e": {"C1": 0.67, "C2": 0.34, "C3": 0.35, "C4": 0.71, "C5": 0.33, "C6": 0.33, "C7": 0.38, "C8": 0.38, "C9": 0.38, "C10": 0.37, "C11": 0.71, "C12": 0.37, "N1": -1.32, "N2": -1.49, "N3": -1.32, "N4": -1.5, "N5": -1.32, "N6": -1.5, "H1": 0.05, "H2": 0.09, "H3": 0.08, "H4": 0.06, "H5": -0.64, "H6": 0.13, "H7": 0.08, "H8": 0.02, "H9": 0.04, "H10": 0.08, "H11": 0.05, "H12": 0.13, "H13": 0.09, "H14": 0.14, "H15": 0.09, "H16": 0.1, "S1": -0.22, "S2": -0.13, "S3": -0.2}, "mean_basin_volumes_Å3": {"Na": 10.5, "B": 1.8, "C": 9.7, "N": 11.1, "H": 6.6, "S": 31.9}}, "structure": {"cell": {"a": 7.905, "b": 9.962, "c": 11.287, "alpha": 78.68, "beta": 83.16, "gamma": 71.61}, "sites": [["Na", "2i", 0.1955, 0.0464, 0.0447], ["B", "2i", 0.2604, 0.8724, 0.7863], ["C", "2i", 0.0389, 0.8016, 0.6769], ["C", "2i", 0.0986, 0.27, 0.4787], ["C", "2i", 0.1499, 0.8417, 0.4847], ["C", "2i", 0.19, 0.1442, 0.7704], ["C", "2i", 0.2053, 0.397, 0.7269], ["C", "2i", 0.2357, 0.5086, 0.0044], ["C", "2i", 0.2415, 0.8848, 0.5564], ["C", "2i", 0.3756, 0.4722, 0.2008], ["C", "2i", 0.4512, 0.1762, 0.693], ["C", "2i", 0.4708, 0.0335, 0.7114], ["C", "2i", 0.4775, 0.2953, 0.0911], ["C", "2i", 0.4952, 0.6345, 0.7385], ["N", "2i", 0.0265, 0.7889, 0.5601], ["N", "2i", 0.174, 0.8598, 0.6748], ["N", "2i", 0.2775, 0.2439, 0.7288], ["N", "2i", 0.309, 0.0144, 0.7585], ["N", "2i", 0.3611, 0.4285, 0.0953], ["N", "2i", 0.4313, 0.7437, 0.8065], ["H", "2i", 0.0386, 0.3174, 0.5586], ["H", "2i", 0.0738, 0.4199, 0.7741], ["H", "2i", 0.1275, 0.35, 0.405], ["H", "2i", 0.1516, 0.4448, -0.0078], ["H", "2i", 0.1599, 0.8711, 0.8746], ["H", "2i", 0.154, 0.8476, 0.3879], ["H", "2i", 0.1543, 0.6079, 0.0343], ["H", "2i", 0.1939, 0.454, 0.6336], ["H", "2i", 0.224, 0.1867, 0.5015], ["H", "2i", 0.2938, 0.4319, 0.7725], ["H", "2i", 0.3072, 0.5334, 0.9186], ["H", "2i", 0.2931, 0.5749, 0.2212], ["H", "2i", 0.3507, 0.9299, 0.5332], ["H", "2i", 0.4122, 0.0568, 0.2987], ["H", "2i", 0.4421, 0.641, 0.6534], ["H", "2i", 0.4553, 0.7643, 0.3387], ["S", "2i", 0.0254, 0.8222, 0.1713], ["S", "2i", 0.093, 0.2477, 0.2048], ["S", "2i", 0.4964, 0.1999, 0.9785]], "relaxed_in": "r²SCAN+rVV10", "starting_structure": "a measured one from the Crystallography Open Database"}, "ground_state": {"method": "r²SCAN+rVV10", "program": "our DFT code", "energy_above_hull_meV_per_atom": 186, "magnetic_order": "none"}, "notes_on_the_results": {"notes": ["The basins leave out 4% of the cell, where the density is under 0.001 electrons per bohr³."]}, "run_times": {"this_property": ["Our DFT code, r²SCAN+rVV10 single point with Bader charges (78 atoms, 60 k-points): 40 s on 16 vCPUs (AMD EPYC)."]}}